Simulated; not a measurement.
{"formula": "C13H14OS", "space_group": "P-1", "property": "orbital make-up of the electronic states", "method": {"name": "r²SCAN+rVV10, with Löwdin's projections of the states", "program": "our DFT code", "known_error": "In our tests on 61 crystals, our DFT code and VASP agreed within 0.05 eV on a centre and 1 point on a share nine times in ten, but another choice of orbitals often changes a share by 10 to 60% of itself, and typically moves a centre by 0.1 eV, or by 0.3 for an early metal's d and 0.7 for a metal's p."}, "notes": ["Our DFT code projects the states on free atoms' orbitals, made orthogonal by Löwdin's method, and our own script averages over energy, so counts and shares are approximate.", "A shell's centre is the mean energy of the middle 80% of its filled states, over all its element's atoms, and its marks are the means around their 10% and 90% points. Its count includes its share of the bonds, so a formally empty shell has one too.", "Energies are from the valence-band top, and states are counted down to −12 eV. A shell may have gaps between its marks, so its centre is a mean and needn't be a level. Weight in a distant band can pull a mark far out, and the centre too.", "The shares of the highest filled and the lowest empty state are means over any states that are degenerate with them. Those within 0.3 eV can differ, since a flatter band nearby can outweigh that state.", "The rest of the states lies in shells that aren't named, such as most elements' outer s, or in no orbital, as between the atoms.", "The remaining notes are on the crystal's structure and ground state.", "In a crystal of molecules, the gap in r²SCAN+rVV10 was typically 35 to 45% narrower than by G₀W₀ in our tests."], "caution": "Some of these results are doubtful; see the notes after them.", "structure": {"cell": {"a": 7.49, "b": 8.437, "c": 9.747, "alpha": 81.83, "beta": 75.76, "gamma": 62.47}, "sites": [["C", "2i", 0.0373, 0.2527, 0.4122], ["C", "2i", 0.0585, 0.6674, 0.4422], ["C", "2i", 0.1071, 0.7961, 0.3319], ["C", "2i", 0.194, 0.7196, 0.1845], ["C", "2i", 0.2076, 0.0109, 0.0895], ["C", "2i", 0.2341, 0.8452, 0.0729], ["C", "2i", 0.2334, 0.2857, 0.9835], ["C", "2i", 0.2568, 0.1131, 0.9701], ["C", "2i", 0.2804, 0.3822, 0.8658], ["C", "2i", 0.331, 0.0385, 0.8343], ["C", "2i", 0.3549, 0.8613, 0.8205], ["C", "2i", 0.3531, 0.3085, 0.7315], ["C", "2i", 0.3784, 0.139, 0.7158], ["H", "2i", 0.0335, 0.0785, 0.6691], ["H", "2i", 0.0465, 0.3689, 0.5912], ["H", "2i", 0.0765, 0.3447, 0.3348], ["H", "2i", 0.0691, 0.7784, 0.6249], ["H", "2i", 0.0875, 0.6808, 0.155], ["H", "2i", 0.1792, 0.1294, 0.4154], ["H", "2i", 0.1507, 0.0656, 0.1938], ["H", "2i", 0.1993, 0.543, 0.446], ["H", "2i", 0.1774, 0.3416, 0.0879], ["H", "2i", 0.2167, 0.8295, 0.3625], ["H", "2i", 0.263, 0.5152, 0.8762], ["H", "2i", 0.3375, 0.5958, 0.1839], ["H", "2i", 0.39, 0.3857, 0.64], ["H", "2i", 0.4335, 0.0819, 0.612], ["O", "2i", 0.3067, 0.7737, 0.9415], ["S", "2i", 0.4345, 0.7529, 0.672]], "relaxed_in": "r²SCAN+rVV10", "starting_structure": "a measured one from the Crystallography Open Database"}, "values": {"filled_shells": {"C 2p": {"electrons_per_atom": 2.8, "centre_eV": -4.87, "lower_mark_eV": -9.3, "upper_mark_eV": -1.8}, "H 1s": {"electrons_per_atom": 0.7, "centre_eV": -5.18, "lower_mark_eV": -9.8, "upper_mark_eV": -2.5}, "O 2p": {"electrons_per_atom": 4.1, "centre_eV": -5.8, "lower_mark_eV": -10.3, "upper_mark_eV": -2.4}, "S 3p": {"electrons_per_atom": 4.3, "centre_eV": -1.26, "lower_mark_eV": -5.0, "upper_mark_eV": -0.1}}, "shares_within_0.3_eV_of_the_valence_band_top_percent": {"S 3p": 62, "C 2p": 31, "O 2p": 4, "H 1s": 1, "the rest": 2}, "shares_within_0.3_eV_of_the_conduction_band_bottom_percent": {"C 2p": 70, "S 3p": 17, "O 2p": 8, "H 1s": 1, "the rest": 4}, "shares_of_the_highest_filled_state_percent": {"C 2p": 49, "S 3p": 43, "O 2p": 4, "H 1s": 3, "the rest": 1}, "shares_of_the_lowest_empty_state_percent": {"C 2p": 70, "S 3p": 15, "O 2p": 8, "H 1s": 2, "the rest": 5}}, "ground_state": {"method": "r²SCAN+rVV10", "program": "our DFT code", "energy_above_hull_meV_per_atom": 139, "magnetic_order": "none"}, "notes_on_the_results": {"notes": ["What a shell has below the lowest energy that is counted, as in the 2s bands of N, O and F, is left out, so its count can be short. That limit may run through a band here, so the marks and centres of O 2p may depend on it.", "The remaining notes are on the crystal's structure and ground state.", "Its volume ends 8% smaller than in the measured structure from which it began. The calculation leaves out thermal and zero-point expansion."]}, "run_times": {"this_property": ["Our DFT code, r²SCAN+rVV10 single point with density of states (58 atoms, 48 k-points, 432-point k-mesh for the density of states): 2.3 min on 16 vCPUs (AMD EPYC)."]}}